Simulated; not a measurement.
{"formula": "Sr2YMn3O8", "space_group": "P4/mmm", "property": "Bader charges", "method": {"name": "r²SCAN+U (U = 1.7 eV on Mn), with Bader's analysis of the density", "program": "our DFT code", "known_error": "In our tests on over 100 crystals, our DFT code's and VASP's mean charges of an element differed by 0.01 e in the median, and by about 0.3 e at most, in perchlorates, where our DFT code's match a calculation with all the electrons."}, "notes": ["Sites are numbered by element in the order of the structure's list, and are given only where an element's atoms differ by 0.05 e or more.", "A Bader charge is not an oxidation state: in a salt it's usually smaller, and in an alloy it also counts how the atoms share the space.", "Our own script averages the atoms' charges, and gives any maximum of the density on a bond between two like atoms of a non-metal or metalloid to those atoms.", "Electrons between the atoms, as in an electride, count as an atom's unless the density has a maximum there.", "The remaining notes are on the crystal's structure and ground state.", "r²SCAN+U can choose the wrong magnetic order, or give one to a crystal that really has none."], "caution": "The crystal's structure or ground state is in some doubt; see the notes after the results.", "structure": {"cell": {"a": 3.859, "c": 11.488}, "sites": [["Sr", "2g", 0, 0, 0.3439], ["Y", "1a", 0, 0, 0], ["Mn", "1d", 0.5, 0.5, 0.5], ["Mn", "2h", 0.5, 0.5, 0.158], ["O", "2e", 0, 0.5, 0.5], ["O", "2h", 0.5, 0.5, 0.3298], ["O", "4i", 0, 0.5, 0.1223]], "relaxed_in": "r²SCAN+U (U = 1.7 eV on Mn)", "starting_structure": "a guess, made by putting other elements into a known structure and scaling its cell"}, "values": {"mean_charges_e": {"Sr": 1.62, "Y": 2.24, "Mn": 1.74, "O": -1.34}, "charges_of_unlike_sites_e": {"Mn1": 1.92, "Mn2": 1.66, "O1": -1.29, "O2": -1.35, "O3": -1.36}, "mean_basin_volumes_Å3": {"Sr": 16.2, "Y": 11.9, "Mn": 8.4, "O": 12.7}}, "ground_state": {"method": "r²SCAN+U", "program": "our DFT code", "energy_above_hull_meV_per_atom": 16, "magnetic_order": "antiferromagnetic", "kind_of_order_is_decided_in_this_method": false}, "notes_on_the_results": {"notes": ["The remaining notes are on the crystal's structure and ground state.", "The Mn ions lie on a symmetry axis and, by a rough count from the net moment, may have their d level partly filled, and no run started from a Jahn–Teller distortion that alternates from ion to ion. So r²SCAN+U could have missed a gap that needs such a distortion, or an order of the orbitals or charges.", "The crystal comes out as a metal with its U, which suits insulators: a U favours moments, and an order of charges or orbitals that would open a gap can be missed."]}, "run_times": {"this_property": ["Our DFT code, r²SCAN+U single point with Bader charges (28 atoms, 324 k-points, spin-polarised): 42 s on 16 vCPUs (AMD EPYC)."]}}